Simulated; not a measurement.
{"series": "Scattering at Al(111), with one point defect in a cell", "what_changes": "the defect", "about": "These values are gathered from the members' own records, and the series may have further members that aren't given here. A pair of members is compared in the methods that have both. The methods disagree on it if two put it in opposite orders, each by more than any stated margin, and it's otherwise too close to tell if one is within that margin. Signs are counted likewise. A percentage is null where the mean size is within the margin. Agreement between methods doesn't show that they're right.", "quantities": [{"quantity": "drift_lost", "methods_and_checks": ["Plane-wave PAW DFT in the DFT code gave the probabilities with which the face reflects each Bloch state at the Fermi level of a half-infinite crystal into each other one. Boltzmann's equation then gave what that costs a current along the face, with the crystal's own band velocities and one mean free path for all states. Nothing is fitted. Structures were relaxed in r²SCAN (with rVV10 under a sheet), in cells about 1 nm wide, but for steps and ordered layers. A learned potential first relaxed any defects and roughness, and annealed or melted any cover that was laid at random, which may have ordered. All methods share those structures. Faces and their endings were chosen by their geometry, and not by their energies. drift_lost is 0 for a face that keeps every electron's velocity along it, and 1 for a diffuse one, and it passes 1 where electrons are turned back. One minus it is the specularity that gives a thick film the same resistivity under Fuchs' boundary condition on this crystal's own Fermi surface. That isn't the one that the free-electron formula would fit, nor the share that keeps its wavevector. The added resistivity times the thickness is for one such face on a film that is much thicker than the mean free path, and doesn't depend on that path. Both are means over the current's directions in the face, unless one is named. A point defect's cross-section is the rise in drift_lost over the flat bare face's, times the area for each defect. The atoms are frozen. Left out are roughness on scales beyond the cell, any conduction by surface states or by a covering layer itself, collisions while an electron lingers at the face, and a thin film's own quantised bands. This method missed its lab check. The main method differed from 14 measured rises in resistivity of thin single-crystal films, of 6 elemental metals, by a factor of 1.8 on average (all too low), with a guessed roughness or cover and the other face diffuse. In the one magnet it was over fourfold too low. It differed from 12 measured effects of covering or roughening a face by a factor of 2.0 on average, and on differences between one metal's covers did hardly better than predicting none. Nearly all of those measurements are from one laboratory. No compound has a firm check. Earlier calculations of scattering at faces missed too. For adsorbates in eight small cells, a cutoff of 570 eV, a thicker slab and a denser self-consistent mesh each moved drift_lost by at most 1.5%, four times the summed k-points by at most 3% (but one bare face's by 7%), and a deeper and finer relaxation by at most 6%. Cells 1.5 times as wide moved it by at most 3% for four rough faces and by +13% for an oxidised one, and raised four lone adsorbates' cross-sections by 0 to 23%. A smearing of 0.2 eV can itself change a face's reflections. Quantum wave packets, in tight-binding models fitted to DFT, were run on wide unrelaxed films 4 to 10 nm thick, with a lifetime of 15 fs. Their rise over the bulk's resistivity was the following multiple of this model's for the same finite film: 1.07 to 1.4 for rough Cu(111) and Cu(100), 1.4 to 1.6 for rough Rh(111), 1.6 to 2.4 for rough Mo(100), 0.8 to 0.9 for flat Cu(111), 1.2 to 1.3 for flat Rh(111), and 1.6 to 1.9 for flat Mo(100). On flat Cu(100) they gave a rise of 2 to 4%, where this model gives under 0.5%."], "members": [{"member": "flat and bare", "r²SCAN": 0.476, "PBEsol": 0.49, "LAK": 0.478}, {"member": "one adsorbed Al in the cell", "note": "It has one in each 111 Å².", "r²SCAN": 0.55, "PBEsol": 0.555, "LAK": 0.555}, {"member": "one adsorbed C in the cell", "note": "It has one in each 111 Å².", "r²SCAN": 0.673, "PBEsol": 0.66, "LAK": 0.681}, {"member": "one adsorbed Cl in the cell", "note": "It has one in each 111 Å².", "r²SCAN": 0.494, "PBEsol": 0.502, "LAK": 0.499}, {"member": "one adsorbed Co in the cell"}, {"member": "one adsorbed F in the cell", "note": "It has one in each 111 Å².", "r²SCAN": 0.494, "PBEsol": 0.502, "LAK": 0.498}, {"member": "one adsorbed H in the cell", "note": "It has one in each 111 Å².", "r²SCAN": 0.512, "PBEsol": 0.522, "LAK": 0.514}, {"member": "one adsorbed N in the cell", "note": "It has one in each 111 Å².", "r²SCAN": 0.69, "PBEsol": 0.67, "LAK": 0.705}, {"member": "one adsorbed O in the cell", "note": "It has one in each 111 Å².", "r²SCAN": 0.629, "PBEsol": 0.623, "LAK": 0.64}, {"member": "one adsorbed S in the cell", "note": "It has one in each 111 Å².", "r²SCAN": 0.624, "PBEsol": 0.615, "LAK": 0.636}, {"member": "one adsorbed Si in the cell", "note": "It has one in each 111 Å².", "r²SCAN": 0.621, "PBEsol": 0.621, "LAK": 0.629}, {"member": "one adsorbed Ta in the cell", "note": "It has one in each 111 Å².", "r²SCAN": 0.817, "PBEsol": 0.812, "LAK": 0.826}, {"member": "one adsorbed Ti in the cell", "note": "It has one in each 111 Å².", "r²SCAN": 0.701, "PBEsol": 0.688, "LAK": 0.716}, {"member": "one of its outermost Al atoms missing from the cell", "note": "It has one in each 111 Å².", "r²SCAN": 0.629, "PBEsol": 0.626, "LAK": 0.64}]}]}